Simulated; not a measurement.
{"formula": "Fr2MnH5", "space_group": "I4mm", "property": "refractive index and optical absorption", "method": {"name": "r²SCAN by independent particles, moved to HSE06's gap, without excitons, local fields, phonons or spin–orbit coupling", "program": "dft", "known_error": "We have no test on magnets, and in our tests on 54 other crystals with direct gaps over 1.2 eV, it missed the refractive index measured below the gap by 3% on average."}, "notes": ["In a magnet one shift for all transitions is crude, and those within an ion's own shell, which colour many such crystals, are missing.", "The onsets share the error of HSE06's gap. In our tests on 44 magnetic insulators of 3d metals, HSE06 missed the measured gap, mostly an edge of absorption, by 0.7 eV on average, and was usually too wide.", "The remaining notes are on the crystal's structure and ground state.", "Nearly all the compounds of Fr from which the hull is built are copies of like elements' compounds, so a missing competing phase is likelier than usual.", "r²SCAN can choose the wrong magnetic order, or give one to a crystal that really has none."], "caution": "Some of these results are doubtful; see the notes after them.", "values": {"refractive_index_at_long_wavelengths": 1.72, "electronic_permittivity": 2.95, "refractive_index_at_589_nm": 1.78, "refractive_index_at_589_nm_by_polarisation": {"across c": 1.79, "along c": 1.76}, "birefringence_at_long_wavelengths": 0.026, "birefringence_at_589_nm": 0.027, "abbe_number": 14, "onset_of_direct_absorption_at_1_per_μm_eV": 3.23, "onset_above_band_gap_eV": 0.16, "onset_of_direct_absorption_at_10_per_μm_eV": 3.33, "direct_absorption_at_589_nm_per_μm": 0, "efficiency_of_an_ideal_solar_cell_0.5_μm_thick_by_direct_absorption_percent": 2.2}, "structure": {"cell": {"a": 6.545, "c": 9.006}, "sites": [["Fr", "4b", 0, 0.5, 0], ["Mn", "2a", 0, 0, 0.2243], ["H", "2a", 0, 0, 0.0303], ["H", "8c", 0.1774, 0.1774, 0.26]], "relaxed_in": "r²SCAN", "starting_structure": "a guess, made by putting other elements into another crystal's structure, with its cell estimated from like compounds, by learned potentials and a fit to DFT's volumes"}, "ground_state": {"method": "r²SCAN", "program": "dft", "energy_above_hull_meV_per_atom": 11, "magnetic_order": "antiferromagnetic"}, "notes_on_the_results": {"notes": ["Every transition is moved up by 0.86 eV, which makes the least direct gap 3.16 eV, as in HSE06. The band gap in HSE06 is 3.07 eV, and without phonons nothing is absorbed between the two.", "The transition across r²SCAN's least direct gap is weak: its Kane energy 2|p|²/m is 0.03 eV, as a mean over polarisations (0.00 across c and 0.09 along c). The first transition at that point whose mean Kane energy is 1 eV or more lies 2.84 eV higher.", "Some polarisation reaches 1 per μm at 3.19 eV, and at 3.29 eV all of them do, a spread of 0.10 eV. By axis, it is first reached at 3.28 eV across c and 3.19 eV along c.", "Up to 10 eV, the mean ε₂, smoothed by 0.1 eV, has 6 peaks, of which the lowest in energy and the most prominent are 1.3 at 3.4 eV, 3.3 at 4.8 eV, 2.1 at 5.4 eV and 2.5 at 6.2 eV.", "Sunlight (AM1.5G) offers 1.5 mA/cm² above the band gap of 3.07 eV, of which a film 500 nm thick on a mirror, with no reflection at its front, absorbs 0.9 by direct transitions. With only the radiative loss of a perfect absorber with that gap, a film's efficiency would be 2.2%.", "The order of its spins splits polarisations that the given structure makes alike, so the spread of the onsets is unsure, and the birefringence may owe something to that order.", "The remaining notes are on the crystal's structure and ground state.", "Without a U, the gap in r²SCAN of a compound with moments on an open d shell can be several times too narrow."]}, "run_times": {"this_property": ["HSE06 single point with band energies (16 atoms, 32 k-points, bands at 2 k-points, spin-polarised): 63 s on 32 vCPUs (Intel Xeon).", "r²SCAN single point with independent-particle optics, 2 runs (16 atoms, 96 k-points, spin-polarised): 48 s (1 k-point for the optics, 38 empty bands) and 9.8 min (81 empty bands, k·p interpolation between the k-points) on 16 vCPUs (Intel Xeon).", "Together these used 3.4 vCPU-hours."]}}